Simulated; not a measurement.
{"formula": "Ba7SrTi8O24", "space_group": "I4mm", "property": "phonon spectrum", "method": {"name": "harmonic phonons by finite displacements in r²SCAN", "program": "Our DFT code for the forces and phonopy 4.13 for the interpolation, with our own scripts for the force constants and sums", "known_error": "In our tests of r²SCAN, 11 of 136 crystals with a measured structure had an imaginary mode, and in 7 crystals whose lowest mode was at 20i to 73i cm⁻¹, VASP's lay within 9 cm⁻¹ of it."}, "notes": ["The force constants are from frozen waves at 4 distinct wavevectors, on a superlattice that is at least 15 Å across.", "The LO–TO splitting is from Born charges and ε∞ found by perturbation theory in our DFT code with r²SCAN.", "The zone's boundary is listed only where a wave doubles the cell.", "But for a few atoms, the crystal's cell is nearly 8 copies of a smaller one.", "The smaller cell's bands and phonon branches are folded into this one's zone, so a gap may be direct, or a state or mode lie at Γ, only by that folding.", "The dispersion's lines are in the reciprocal axes of the conventional cell, and run from Γ up to the wave that doubles the primitive cell. A point with * is interpolated, which is least sure for the lowest branches, and can make a real mode imaginary. At ζ = 0 the longitudinal modes have their shift for that direction. Only the lowest and the highest modes are listed, and … stands for the rest.", "A negative frequency is an imaginary one.", "Wavevectors q are in the reciprocal axes of the conventional cell.", "The remaining notes are on the crystal's structure and ground state.", "The gap in r²SCAN is typically 20 to 30% too narrow, by our tests."], "caution": "Some of these results are doubtful; see the notes after them.", "values": {"has_imaginary_modes": true, "most_imaginary_frequency_cm-1": -118, "most_imaginary_at": "Γ", "highest_frequency_cm-1": 785, "optical_frequencies_at_gamma_cm-1": [-118, -118, -92, -92, -59, -45, -40, -25, 97, 103, 103, 105, 107, 108, 108, 110, 110, 111, 111, 113, 113, 119, 119, 123, 123, 127, 134, 134, 151, 166, 167, 171, 171, 174, 174, 185, 190, 190, 203, 203, 208, 211, 211, 229, 235, 239, 240, 249, 252, 255, 270, 275, 275, 275, 279, 288, 293, 294, 299, 301, 302, 302, 320, 335, 335, 344, 344, 347, 349, 349, 350, 350, 357, 357, 361, 361, 381, 396, 399, 400, 400, 400, 402, 403, 417, 418, 423, 425, 428, 428, 441, 449, 449, 452, 452, 477, 477, 477, 494, 504, 508, 510, 514, 514, 541, 541, 548, 548, 549, 579, 725, 725, 734, 736, 736, 766, 785], "frequencies_at_zone_boundary_cm-1": {"q = (0, 0, 1)": [-105, -105, -101, -101, -60, -46, -44, -24, 85, 85, 87, 87, 99, 103, 105, 105, 105, 107, 108, 108, 108, 110, 110, 110, 116, 116, 123, 123, 123, 123, 151, 151, 174, 176, 176, 177, 179, 179, 184, 190, 190, 203, 205, 210, 210, 211, 213, 226, 230, 230, 235, 235, 238, 250, 272, 276, 284, 290, 307, 308, 314, 314, 317, 318, 319, 319, 332, 337, 338, 338, 344, 344, 346, 348, 356, 356, 360, 360, 373, 378, 378, 380, 381, 381, 391, 394, 438, 438, 440, 440, 441, 441, 450, 452, 460, 461, 465, 465, 468, 468, 470, 472, 482, 485, 518, 518, 534, 535, 547, 557, 558, 558, 677, 677, 745, 759, 766, 766, 766, 767], "q = (1/2, 0, 1/2)": [-80, -75, -66, -61, 73, 75, 88, 92, 98, 100, 101, 103, 108, 109, 110, 111, 115, 115, 115, 116, 117, 118, 120, 121, 122, 123, 124, 124, 173, 175, 190, 193, 194, 195, 196, 202, 205, 207, 209, 212, 216, 219, 226, 229, 233, 238, 238, 240, 240, 248, 259, 260, 262, 264, 268, 272, 275, 276, 283, 286, 289, 292, 302, 304, 319, 323, 334, 336, 337, 338, 339, 343, 344, 346, 358, 360, 360, 362, 374, 377, 384, 387, 388, 391, 406, 407, 414, 419, 424, 426, 434, 436, 438, 442, 456, 458, 458, 460, 469, 471, 484, 487, 505, 507, 525, 527, 531, 536, 542, 549, 564, 566, 699, 717, 722, 728, 760, 764, 769, 774], "q = (1/2, 1/2, 0)": [86, 87, 90, 97, 97, 98, 99, 99, 103, 103, 104, 104, 106, 106, 108, 109, 111, 113, 115, 116, 121, 122, 123, 125, 183, 185, 187, 188, 192, 197, 201, 202, 203, 203, 204, 204, 207, 210, 218, 219, 232, 235, 236, 240, 249, 250, 254, 256, 257, 259, 263, 263, 266, 267, 268, 270, 272, 273, 273, 277, 287, 292, 293, 293, 307, 310, 314, 318, 322, 322, 331, 332, 344, 346, 363, 366, 367, 368, 371, 372, 386, 387, 388, 388, 398, 400, 404, 407, 425, 431, 443, 444, 446, 447, 449, 452, 461, 461, 468, 470, 474, 474, 492, 493, 523, 524, 545, 547, 549, 553, 564, 564, 706, 711, 746, 747, 756, 756, 775, 777]}, "dispersion_cm-1": {"(ζ, 0, 0)": {"ζ = 0": [-118, -92, -92, -59, -45, -40, -25, 0, 0, 0, 97, 103, 103, 105, 107, 108, 108, 110, 110, "…", 734, 736, 736, 766, 785], "ζ = 1/2*": [-81, -71, -70, -60, 74, 77, 80, 93, 99, 104, 104, 106, 107, 108, 109, "…", 747, 750, 756, 767, 778], "ζ = 1": [-105, -105, -101, -101, -60, -46, -44, -24, 85, 85, 87, 87, 99, 103, 105, 105, 105, 107, 108, 108, 108, "…", 745, 759, 766, 766, 766, 767]}, "(ζ, ζ, 0)": {"ζ = 0": [-118, -92, -92, -59, -45, -40, -25, 0, 0, 0, 97, 103, 103, 105, 107, 108, 108, 110, 110, "…", 734, 736, 736, 766, 785], "ζ = 1/4*": [42, 62, 84, 87, 95, 95, 97, 97, 98, 99, 101, 104, 104, 105, 106, "…", 738, 746, 747, 766, 784], "ζ = 1/2": [86, 87, 90, 97, 97, 98, 99, 99, 103, 103, 104, 104, 106, 106, 108, "…", 747, 756, 756, 775, 777]}, "(0, 0, ζ)": {"ζ = 0": [-118, -118, -91, -91, -59, -45, -40, -25, 0, 0, 0, 98, 103, 103, 105, 107, 108, 108, 110, 110, 111, 111, "…", 734, 736, 736, 737, 770, 785], "ζ = 1/2*": [-113, -113, -95, -95, -60, -45, -42, -24, 47, 47, 59, 99, 103, 104, 106, 106, 107, 107, 107, 108, 109, 109, "…", 741, 743, 758, 758, 768, 779], "ζ = 1": [-105, -105, -101, -101, -60, -46, -44, -24, 85, 85, 87, 87, 99, 103, 105, 105, 105, 107, 108, 108, 108, "…", 745, 759, 766, 766, 766, 767]}}, "density_of_states": {"bin_width_cm-1": 40, "percent_of_modes": [0, 2, 15, 4, 8, 9, 8, 6, 9, 7, 6, 7, 4, 5, 1, 0, 0, 2, 3, 2], "percent_imaginary": 1.5}, "mean_frequency_cm-1": null, "zero_point_energy_meV_per_atom": null, "vibrational_entropy_J_per_K_mol_atoms": null, "isochoric_heat_capacity_J_per_K_mol_atoms": null}, "structure": {"cell": {"a": 7.928, "c": 16.353}, "sites": [["Ba", "2a", 0, 0, 0], ["Ba", "2a", 0, 0, 0.2486], ["Ba", "2a", 0, 0, 0.4981], ["Ba", "4b", 0, 0.5, 0.2488], ["Ba", "4b", 0, 0.5, 0.499], ["Sr", "2a", 0, 0, 0.7528], ["Ti", "8c", 0.2482, 0.2482, 0.6292], ["Ti", "8c", 0.2489, 0.2489, 0.8774], ["O", "8c", 0.2455, 0.2455, 0.7406], ["O", "8c", 0.2494, 0.2494, 0.9894], ["O", "8d", 0.2466, 0, 0.8671], ["O", "8d", 0.2481, 0, 0.6189], ["O", "8d", 0.251, 0, 0.1201], ["O", "8d", 0.2511, 0, 0.3679]], "relaxed_in": "r²SCAN", "starting_structure": "an ordered model of a disordered alloy, made by putting other elements into a structure from the Materials Project or the Crystallography Open Database and relaxing it with the learned potential PET-OMat"}, "ground_state": {"method": "r²SCAN", "program": "our DFT code", "energy_above_hull_meV_per_atom": 4, "magnetic_order": "none"}, "notes_on_the_results": {"notes": ["There are imaginary modes at 3 of the 4 wavevectors that were calculated. The lowest calculated mode is 118i cm⁻¹ at Γ. It has 55% of its kinetic energy on O and 45% on Ti, and moves the atoms mostly perpendicular to c. O moves furthest. So the crystal would distort at 0 K, unless zero-point motion prevents it. Heat can make such a structure stable, which harmonic phonons can't show.", "The optical frequencies at Γ are without the shift of the longitudinal modes, which takes none above the highest.", "The sums over the modes don't count as values, since they need every mode to be real. With every imaginary mode, which is 1.5% of all, taken as a real one of the same size, the sums over the zone give a mean frequency of 314 cm⁻¹, a zero-point energy of 58.4 meV per atom, and at 298 K an entropy of 22.0 and a heat capacity of 20.1 J/(K·mol of atoms). The lowest gap in the spectrum runs from 579 to 677 cm⁻¹."]}, "run_times": {"this_property": ["Our DFT code, r²SCAN single point, 172 runs: from 21 s (40 atoms, 4×4×4 k-mesh) to 2.5 min (80 atoms, 32 k-points) on 16 vCPUs, summing to 3.4 h.", "Our DFT code, r²SCAN DFPT permittivity and Born charges with their ground state (40 atoms, 32 k-points, further k-points of its own for the field's response): 46 s on 16 vCPUs (AMD EPYC).", "phonopy, phonon spectrum and thermal properties from given force constants (40 atoms): 14 s on 4 vCPUs (AMD EPYC).", "phonopy, phonon density of states from given force constants (40 atoms): 10 s on 4 vCPUs (Intel Xeon).", "phonopy, phonon dispersion from given force constants (40 atoms): 2 s on 4 vCPUs (Intel Xeon).", "Together these used 55 vCPU-hours."]}}